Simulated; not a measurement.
{"formula": "SrTiSi2O7", "space_group": "Cmcm", "property": "dielectric response", "method": {"name": "r²SCAN perturbation theory, at 0 K", "program": "dft", "known_error": "In our tests against measurements, in r²SCAN, electronic permittivities under 5, in transition metals' compounds, were typically 10% off (4 crystals), and static ones under 20 were 4% off (85, mostly measured at room temperature)."}, "notes": ["The indices and the reflectance, at normal incidence, hold well below the gap and above the vibrations, and the polarisability is by Clausius and Mossotti's relation. A single permittivity is a mean over directions, and the single index and the reflectance follow from the mean electronic permittivity. The principal indices are listed lowest first, and the birefringence is their spread.", "Tensors have x along a and y in the plane of a and b, and a Born tensor is that of the atom at its site's listed position, with a row for each direction of the field. An element's sites are numbered in the structure's order.", "The listed frequencies are harmonic, at Γ and transverse, with each degenerate set given once. Stability away from Γ wasn't calculated.", "The remaining notes are on the crystal's structure and ground state.", "In a wide-gap oxide of Ti, V, Nb, Ta, Mo or W, the gap in r²SCAN is typically 0 to 15% below the measured edge of absorption, by our tests."], "values": {"static_permittivity": 9.59, "electronic_permittivity": 3.08, "ionic_permittivity": 6.51, "refractive_index": 1.76, "principal_refractive_indices": [1.74, 1.748, 1.778], "birefringence": 0.038, "reflectance_below_the_gap": 0.075, "electronic_polarisability_Å3_per_formula_unit": 13.4, "static_permittivity_tensor": [[10.1, 0, 0], [0, 9.06, 0], [0, 0, 9.64]], "electronic_permittivity_tensor": [[3.16, 0, 0], [0, 3.03, 0], [0, 0, 3.06]], "born_charges_e": [{"site": "Sr", "mean": 2.66, "tensor": [[2.39, 0, 0], [0, 2.92, 0], [0, 0, 2.65]]}, {"site": "Ti", "mean": 3.72, "tensor": [[4.24, 0, 0], [0, 3.07, 0], [0, 0, 3.85]]}, {"site": "Si", "mean": 3.42, "tensor": [[3.66, 0, 0], [0, 3.07, -0.04], [0, -0.23, 3.52]]}, {"site": "O1", "mean": -1.72, "tensor": [[-1.23, 0, 0], [0, -2.77, 0.04], [0, 0.05, -1.16]]}, {"site": "O2", "mean": -1.45, "tensor": [[-0.9, 0, 0], [0, -2.57, 0], [0, 0, -0.89]]}, {"site": "O3", "mean": -2.02, "tensor": [[-1.57, 0, 0], [0, -1.26, 0], [0, 0, -3.23]]}, {"site": "O4", "mean": -2.0, "tensor": [[-2.56, 0.08, -0.66], [0.07, -1.38, 0.12], [-0.66, 0.1, -2.07]]}], "infrared_active_frequencies_cm-1": [100, 100, 130, 134, 144, 157, 211, 214, 243, 246, 255, 343, 356, 409, 411, 423, 475, 491, 527, 548, 654, 901, 922, 951, 1005, 1021, 1220, 1250], "permittivity_that_each_adds": [0.54, 0.0, 0.91, 1.0, 0.88, 0.0, 0.0, 0.0, 0.08, 0.02, 0.0, 1.09, 0.46, 0.0, 0.01, 0.41, 0.0, 0.12, 0.29, 0.0, 0.01, 0.17, 0.05, 0.29, 0.02, 0.06, 0.0, 0.08], "other_optical_frequencies_cm-1": [73, 95, 103, 110, 125, 128, 145, 151, 181, 204, 204, 254, 350, 352, 358, 376, 385, 386, 392, 406, 440, 448, 457, 492, 555, 608, 705, 801, 910, 931, 935, 936, 953, 1024, 1058], "highest_polar_longitudinal_frequency_cm-1": 1304}, "structure": {"cell": {"a": 5.352, "b": 14.462, "c": 7.083}, "sites": [["Sr", "4c", 0, 0.3011, 0.25], ["Ti", "4c", 0, 0.6085, 0.25], ["Si", "8f", 0, 0.1092, 0.5251], ["O", "4a", 0, 0, 0], ["O", "4c", 0, 0.4934, 0.25], ["O", "4c", 0, 0.8606, 0.25], ["O", "16h", 0.25, 0.154, 0.0622]], "relaxed_in": "r²SCAN", "starting_structure": "a calculated one from the Materials Project"}, "ground_state": {"method": "r²SCAN", "program": "dft", "energy_above_hull_meV_per_atom": 13, "magnetic_order": "none"}, "notes_on_the_results": {"notes": ["Of the 6.51 that the ions add to the mean permittivity, 1.09 comes from the vibration at 343 cm⁻¹ (kinetic energy 55% Ti and 45% O), 1.00 from that at 134 cm⁻¹ (61% Sr and 28% O) and 0.91 from that at 130 cm⁻¹ (56% Sr and 32% O). The lowest vibration that adds 0.1 or more is at 100 cm⁻¹ (77% O), and adds 0.54. The polar vibrations' mean frequency, weighted by what each adds and taken over inverse squares, is 170 cm⁻¹.", "The lowest optical vibration's kinetic energy is 36% O, 33% Sr, 16% Si and 15% Ti, and the highest one's 81% O and 19% Si.", "The structure's symmetry forbids piezoelectricity."]}, "run_times": {"this_property": ["r²SCAN DFPT Γ-point phonons, permittivity and Born charges with their ground state (22 atoms, 48 k-points, further k-points of its own for the field's response): 2.9 min on 4 vCPUs (Intel Xeon 6975P-C)."]}}